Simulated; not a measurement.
{"formula": "C8H11N7O5", "space_group": "P-1", "property": "effective masses", "method": {"name": "r²SCAN+rVV10 without spin–orbit coupling or phonons, as the bare bands' conductivity masses, averaged over each edge's carriers at 300 K", "program": "The DFT code and BoltzTraP2 26.3.1"}, "notes": ["A carrier's mass is the harmonic mean over directions.", "The distance to the next band is the least at one k-point, among the states within 0.1 eV of the edge.", "A density-of-states mass gives the effective density of states at 300 K, and can lie under the conductivity mass where a band isn't parabolic.", "Values are capped at 50 mₑ. A heavier mass is only rough, and the interpolation's noise can make it far too light.", "Coordinates of k are in the reciprocal axes of the conventional cell.", "The remaining notes are on the crystal's structure and ground state.", "In a crystal of molecules, the gap in r²SCAN+rVV10 was typically 35 to 45% narrower than by G₀W₀ in our tests."], "caution": "Some of these results are doubtful; see the notes after them.", "values": {"electron_mass_mₑ": 12, "electron_masses_by_direction_mₑ": {"at 2° from b": 4.4, "at 7° from the normal to the bc plane": "over 50", "normal to the ab plane": "over 50"}, "electron_density_of_states_mass_mₑ": 12, "effective_density_of_conduction_states_at_300_K_per_cm3": 1.1e+21, "conduction_bottom_at": "zone-boundary point k = (−0.5, 0.5, 0.5)", "distance_to_the_next_conduction_band_eV": 0.02, "hole_mass_mₑ": 38, "hole_masses_by_direction_mₑ": {"at 24° from [110]": 20, "at 16° from [1−10]": "over 50", "at 15° from c": "over 50"}, "hole_density_of_states_mass_mₑ": 15, "effective_density_of_valence_states_at_300_K_per_cm3": 1.5e+21, "valence_top_at": "zone-boundary point k = (0.5, −0.5, 0)", "distance_to_the_next_valence_band_eV": 0.0}, "structure": {"cell": {"a": 6.444, "b": 9.093, "c": 10.234, "alpha": 94.89, "beta": 96.14, "gamma": 107.74}, "sites": [["C", "2i", 0.0154, 0.3337, 0.2792], ["C", "2i", 0.0557, 0.7851, 0.9253], ["C", "2i", 0.1282, 0.8114, 0.7212], ["C", "2i", 0.1543, 0.9212, 0.3438], ["C", "2i", 0.2235, 0.477, 0.1091], ["C", "2i", 0.3079, 0.0423, 0.8946], ["C", "2i", 0.3651, 0.1314, 0.4228], ["C", "2i", 0.4546, 0.4774, 0.1596], ["H", "2i", 0.0563, 0.8096, 0.0304], ["H", "2i", 0.0916, 0.4266, 0.3587], ["H", "2i", 0.1969, 0.8716, 0.6418], ["H", "2i", 0.1971, 0.4654, 0.0013], ["H", "2i", 0.1996, 0.5851, 0.1482], ["H", "2i", 0.238, 0.1221, 0.8465], ["H", "2i", 0.3117, 0.0643, 1.0009], ["H", "2i", 0.4734, 0.0597, 0.8701], ["H", "2i", 0.4316, 0.4204, 0.8717], ["H", "2i", 0.4671, 0.2696, 0.1735], ["H", "2i", 0.4803, 0.4904, 0.2679], ["O", "2i", 0.0389, 0.2959, 0.5718], ["O", "2i", 0.0508, 0.3036, 0.7852], ["O", "2i", 0.3902, 0.6233, 0.5293], ["O", "2i", 0.4978, 0.3423, 0.1072], ["O", "2i", 0.5165, 0.2427, 0.6335], ["N", "2i", 0.0111, 0.7634, 0.3286], ["N", "2i", 0.0577, 0.3475, 0.1511], ["N", "2i", 0.1708, 0.8827, 0.8494], ["N", "2i", 0.2177, 0.9928, 0.2386], ["N", "2i", 0.2417, 1.0016, 0.4619], ["N", "2i", 0.3568, 0.1322, 0.2911], ["N", "2i", 0.506, 0.26, 0.5153]], "relaxed_in": "r²SCAN+rVV10", "starting_structure": "a measured one from the Crystallography Open Database"}, "ground_state": {"method": "r²SCAN+rVV10", "program": "dft", "energy_above_hull_meV_per_atom": 433, "magnetic_order": "none"}, "notes_on_the_results": {"notes": ["The conduction band comes within 0.02 eV of its bottom at the zone-boundary point k = (0.5, −0.5, 0) too.", "Electrons, whose edge lies at the zone-boundary point k = (−0.5, 0.5, 0.5): 4.40 mₑ at 2° from b, 82 at 7° from the normal to the bc plane and 1500 normal to the ab plane, with a harmonic mean of 12.5. Their band comes within 0.02 eV of that edge at the zone-boundary point k = (0.5, −0.5, 0), where the gap counts as direct. Their density-of-states mass, with all bands and valleys, is 12.4 mₑ. At the edge's own wavevector, the next band lies 0.12 eV higher. Among the states within 0.1 eV of the edge, that vertical distance falls to about 0.02 eV.", "Holes, whose edge lies at the zone-boundary point k = (0.5, −0.5, 0): 19.7 mₑ at 24° from [110], 54 at 16° from [1−10] and 99 at 15° from c, with a harmonic mean of 37.8. Their density-of-states mass, with all bands and valleys, is 14.9 mₑ. At the edge's own wavevector, the next band lies 0.08 eV lower. Among the states within 0.1 eV of the edge, that vertical distance falls to zero.", "HSE06 puts the conduction bottom near k = (−0.32, 0.48, 0.05), so the electrons' masses may differ from these.", "HSE06 puts the valence top at zone-boundary point k = (0, 0.5, 0), so the holes' masses may differ from these.", "The remaining notes are on the crystal's structure and ground state.", "Its volume ends 9% smaller than in the measured structure from which it began. The calculation leaves out thermal and zero-point expansion."], "on_the_method": {"known_error": "We have no test on crystals of molecules or on bands as narrow as its electrons' and holes', whose masses depend strongly on the functional, and whose real carriers often hop as small polarons."}}, "run_times": {"this_property": ["r²SCAN+rVV10 single point with band energies, 5 runs (62 atoms, 24 k-points): from 21 s (bands at 52 k-points) to 1.8 min (bands at 320 k-points) on 16 vCPUs, summing to 3.9 min.", "BoltzTraP2, band interpolation and Boltzmann transport (62 atoms, 7 bands, 310 irreducible k-points): 2 s on 4 vCPUs (AMD EPYC).", "Together these used 62 vCPU-minutes."]}}